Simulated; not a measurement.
{"material": "ZrO2 with Pr on 6.25% of the cation sites and compensating vacancies on 1.56% of the O sites, stress-free", "series": ["ZrO2 with 2 X on cation sites and 1 anion vacancy, in a cell of 32 formula units, stress-free: the element X changes", "Fluorite oxides with 2 Pr on cation sites and 1 anion vacancy, in a cell of 32 formula units, stress-free: the host changes", "ZrO2 with 2n Pr on cation sites and n anion vacancies, in a cell of 32 formula units, stress-free: the number n changes"], "method": "Plane-wave PAW DFT in our DFT code, with static nuclei, in a neutral periodic cell of 32 formula units, Zr30Pr2O63. Structures were searched with the learned potential PET-MAD, which also proposed the steps, and relaxed on r²SCAN+rVV10's forces at the k-point (¼, ¼, ¼). Values in r²SCAN, PBEsol and LDA are each relaxed again in that functional, on its own lattice, and HSE06's are single points on the r²SCAN+rVV10 structures. Energies, gaps and charges are taken on four k-points that include Γ, after a search for lower electronic states, which also tries spin in the main method, and in the others if the gap is narrow. A gap is between the last filled and the first empty level there, a defect's included. The smooth cutoff is centred at 570 eV, or 510 eV in HSE06. The cell's edges are free and its angles held, but for the monoclinic phase's own. The polar phase's long axis is a, its polar and spacer layers alternate along b, and its polar axis is c. Space groups are those of the pure oxides. Each phase was tested for a plateau by relaxing its atoms further, towards 0.001 eV/Å, and then its cell if they moved, and any fall of over 0.5 meV per formula unit was kept. The cations are in one fixed quasi-random arrangement. The 4f shell of Pr is held in the core. Coordinations are Hoppe's effective ones, with their weighted bond lengths. PET-MAD tried each compensating vacancy or guest anion on each site in turn, separately in each stress-free phase. The search for the tetragonal phase leans against forms in which Hf and Zr lose their eighth bond, and of two searches for a sevenfold phase, one that keeps it whole is preferred to one that half collapses. Two cells' levels are lined up by the mean electrostatic potential at their O atoms. There is no vibrational, surface or interface energy.", "known_errors": ["The checks against measurements give mean differences, for r²SCAN+rVV10 unless another method is named. Our marks were set beforehand. A value's is in brackets, and changes between compositions or stresses have to be within 50% of their size, with 80% going the right way.", "The polar phase's lattice constants, against measured ones of HfO2 with Ce, Y or Zr and of ZrO2: 0.6% off on 16 values (mark 1%). This met our marks.", "The HSE06 gap, against a film of Hf0.5Zr0.5O2: 6% too high on 1 value (mark 10%). This met our marks.", "The tetragonal phase's energy over the monoclinic's at 0 K, against the heats of that change in hot HfO2 and ZrO2: 28% too high on 2 values (mark 30%); the change is 98% off. This missed our marks.", "Whether the dopants with which one lab found a high remanent polarisation (Y, La, Sr, Ba, Nd, Sm and Er) favour polar over monoclinic HfO2, at 6.25%, more than those with a low one (Al, Ga, In, Mg, Co and Ni): 42 of 42 pairs go the right way. This met our marks. The order within either group wasn't tested.", "Which way HfO2's phases move with more Y, Sr, Ba, Mg or Ce, against experiment: 5 of 6 go the right way. This met our marks. The wrong one is Mg's.", "Other dopants weren't checked, nor the effects of vacancies or strain.", "VASP's r²SCAN+rVV10 differs by 6% on 23 energies (of 36 meV per formula unit on average).", "In undoped crystals, on 33 energies (of 47 meV per formula unit on average), the differences from the RPA are 6% for r²SCAN+rVV10, 33% for r²SCAN, 13% for PBEsol, 35% for LDA and 50% for HSE06.", "A doped cell's stress-free phases are searched twice, the second time harder. So a lower form may remain.", "Another quasi-random arrangement of the dopants changed 84 energies between phases by 24% on average, and 28 meV per formula unit at most."], "energy_over_the_polar_phase_meV_per_formula_unit": {"monoclinic (P2₁/c)": {"r²SCAN+rVV10": -12.1, "r²SCAN": -26.7, "PBEsol": -29.6, "LDA": -16.6, "HSE06": -37.2, "methods_agree_on_the_sign": "yes"}, "antipolar orthorhombic (Pbca)": {"r²SCAN+rVV10": -6.9, "r²SCAN": -3.2, "PBEsol": -4.8, "LDA": -6.8, "HSE06": -0.8, "methods_agree_on_the_sign": "too close to tell"}, "tetragonal (P4₂/nmc)": {"r²SCAN+rVV10": 0.0, "r²SCAN": 4.2, "PBEsol": -0.5, "LDA": -16.9, "HSE06": 4.1, "methods_agree_on_the_sign": "no"}}, "lowest_of_these": {"r²SCAN+rVV10": "monoclinic", "r²SCAN": "monoclinic", "PBEsol": "monoclinic", "LDA": "tetragonal or monoclinic (within 2 meV)", "HSE06": "monoclinic"}, "r²SCAN+rVV10_over_the_polar_phase_in_two_other_quasi_random_arrangements_searched_once_meV_per_formula_unit": [{"monoclinic": -14.9, "antipolar": -14.2, "tetragonal": -4.7}, {"monoclinic": -14.4, "antipolar": -7.9, "tetragonal": -3.8}], "changes": {"from": "ZrO2, stress-free", "the monoclinic (P2₁/c) phase's energy over the polar phase's, in meV per formula unit": {"r²SCAN+rVV10": 22.1, "r²SCAN": 23.7, "PBEsol": 23.1, "LDA": 22.9, "HSE06": 25.5, "methods_agree_on_the_sign": "yes"}, "the antipolar orthorhombic (Pbca) phase's energy over the polar phase's, in meV per formula unit": {"r²SCAN+rVV10": 6.9, "r²SCAN": 6.8, "PBEsol": 6.4, "LDA": 6.4, "HSE06": 6.6, "methods_agree_on_the_sign": "yes"}, "the tetragonal (P4₂/nmc) phase's energy over the polar phase's, in meV per formula unit": {"r²SCAN+rVV10": -26.8, "r²SCAN": -26.2, "PBEsol": -26.5, "LDA": -27.0, "HSE06": -27.6, "methods_agree_on_the_sign": "yes"}, "the polar phase's gap, in eV": {"r²SCAN+rVV10": -0.63, "r²SCAN": -0.58, "PBEsol": -0.53, "LDA": -0.58, "HSE06": -0.68, "methods_agree_on_the_sign": "yes"}, "the polar phase's last filled and first empty levels, in eV": {"HSE06": [-0.01, -0.69]}}, "phases": {"polar orthorhombic (Pca2₁)": {"search": "PET-MAD relaxed 91 starts, of which 91 kept this phase, and r²SCAN+rVV10 refined 14.", "r²SCAN+rVV10": {"a_b_c_A": [5.297, 5.084, 5.123], "volume_per_cation_site_A3": 34.49, "by_element": {"Pr": {"coordination": 6.5, "bond_A": 2.366, "bader_charge_e": 2.21}, "Zr": {"coordination": 6.6, "bond_A": 2.144, "bader_charge_e": 2.68}, "O": {"coordination": 3.3, "bond_A": 2.149, "bader_charge_e": -1.35}}, "mean_anion_shifts_from_fluorite_A": {"tetragonal_along_a": 0.352, "polar_along_c": 0.275, "antipolar_along_c": 0.27}, "rms_shift_from_the_pure_phase_A": 0.12}, "r²SCAN": {"a_b_c_A": [5.313, 5.097, 5.138]}, "PBEsol": {"a_b_c_A": [5.281, 5.074, 5.111]}, "LDA": {"a_b_c_A": [5.236, 5.04, 5.071]}, "gap_eV": {"r²SCAN+rVV10": 3.77, "r²SCAN": 3.82, "PBEsol": 3.34, "LDA": 3.32, "HSE06": 4.84}, "lowest_sites_found": [{"what": "anion vacancy", "bonded_sites": ["Pr", "Zr", "Zr"], "nearest_dopant_A": 2.0}]}, "monoclinic (P2₁/c)": {"search": "PET-MAD relaxed 91 starts, of which 91 kept this phase, and r²SCAN+rVV10 refined 18.", "r²SCAN+rVV10": {"a_b_c_A": [5.299, 5.148, 5.267], "angles_deg": [90.0, 90.0, 98.7], "volume_per_cation_site_A3": 35.51, "by_element": {"Pr": {"coordination": 6.3, "bond_A": 2.336, "bader_charge_e": 2.21}, "Zr": {"coordination": 6.6, "bond_A": 2.142, "bader_charge_e": 2.68}, "O": {"coordination": 3.4, "bond_A": 2.148, "bader_charge_e": -1.34}}}, "r²SCAN": {"a_b_c_A": [5.345, 5.177, 5.262], "angles_deg": [90.0, 90.0, 99.0]}, "PBEsol": {"a_b_c_A": [5.31, 5.152, 5.246], "angles_deg": [90.0, 90.0, 99.2]}, "LDA": {"a_b_c_A": [5.249, 5.107, 5.215], "angles_deg": [90.0, 90.0, 99.0]}, "gap_eV": {"r²SCAN+rVV10": 3.91, "r²SCAN": 3.92, "PBEsol": 3.44, "LDA": 3.42, "HSE06": 4.95}, "last_filled_and_first_empty_levels'_shifts_from_the_polar_phase_eV": {"HSE06": [-0.03, 0.09]}, "lowest_sites_found": [{"what": "anion vacancy", "bonded_sites": ["Pr", "Zr", "Zr"], "nearest_dopant_A": 2.1}]}, "antipolar orthorhombic (Pbca)": {"search": "PET-MAD relaxed 91 starts, of which 91 kept this phase, and r²SCAN+rVV10 refined 6.", "r²SCAN+rVV10": {"a_b_c_A": [5.285, 5.058, 5.123], "volume_per_cation_site_A3": 34.24, "by_element": {"Pr": {"coordination": 6.5, "bond_A": 2.361, "bader_charge_e": 2.21}, "Zr": {"coordination": 6.7, "bond_A": 2.148, "bader_charge_e": 2.68}, "O": {"coordination": 3.4, "bond_A": 2.152, "bader_charge_e": -1.35}}}, "r²SCAN": {"a_b_c_A": [5.294, 5.073, 5.139]}, "PBEsol": {"a_b_c_A": [5.271, 5.049, 5.111]}, "LDA": {"a_b_c_A": [5.232, 5.013, 5.069]}, "gap_eV": {"r²SCAN+rVV10": 3.89, "r²SCAN": 3.94, "PBEsol": 3.45, "LDA": 3.41, "HSE06": 4.95}, "last_filled_and_first_empty_levels'_shifts_from_the_polar_phase_eV": {"HSE06": [-0.07, 0.05]}, "lowest_sites_found": [{"what": "anion vacancy", "bonded_sites": ["Pr", "Zr", "Zr"], "nearest_dopant_A": 2.0}]}, "tetragonal (P4₂/nmc)": {"search": "PET-MAD relaxed 91 starts, of which 91 kept this phase, and r²SCAN+rVV10 refined 18.", "r²SCAN+rVV10": {"a_b_c_A": [5.216, 5.114, 5.117], "volume_per_cation_site_A3": 34.12, "by_element": {"Pr": {"coordination": 7.3, "bond_A": 2.386, "bader_charge_e": 2.22}, "Zr": {"coordination": 6.6, "bond_A": 2.153, "bader_charge_e": 2.69}, "O": {"coordination": 3.3, "bond_A": 2.161, "bader_charge_e": -1.35}}, "rms_shift_from_the_pure_phase_A": 0.15, "share_of_Hf_and_Zr_with_eight_bonds_of_those_that_vacancies_allow": 0.95}, "r²SCAN": {"a_b_c_A": [5.243, 5.126, 5.128]}, "PBEsol": {"a_b_c_A": [5.192, 5.101, 5.104]}, "LDA": {"a_b_c_A": [5.127, 5.061, 5.067]}, "gap_eV": {"r²SCAN+rVV10": 4.42, "r²SCAN": 4.46, "PBEsol": 3.91, "LDA": 3.89, "HSE06": 5.53}, "last_filled_and_first_empty_levels'_shifts_from_the_polar_phase_eV": {"HSE06": [-0.07, 0.63]}, "lowest_sites_found": [{"what": "anion vacancy", "bonded_sites": ["Pr", "Zr", "Zr", "Zr"], "nearest_dopant_A": 2.1}]}, "non-polar orthorhombic (Pbcn)": {"search": "PET-MAD relaxed 147 starts, of which 0 kept this phase, and r²SCAN+rVV10 refined 2.", "not_found": "In r²SCAN+rVV10 it relaxed to a structure nearer to the polar phase. It ended 0.12 Å rms from the pure polar phase, with 0 atoms over 0.7 Å from its sites, and 7% of the way to another variant of it. That end lies at +0.0 meV per formula unit from the polar phase."}}, "r²SCAN+rVV10_structure_of_the_polar_phase": {"cell_A": [[10.593, 0.0, 0.0], [0.0, 10.169, 0.0], [0.0, 0.0, 10.246]], "fractional_positions": {"Pr": "0.0079 0.0017 0.0054; 0.2438 0.4983 0.2509", "Zr": "0.0149 0.0089 0.4991; 0.9803 0.2471 0.2543; 0.9811 0.2431 0.7515; 0.0127 0.5104 0.0002; 0.0151 0.5098 0.5025; 0.9870 0.7405 0.2509; 0.9832 0.7377 0.7465; 0.2368 0.0149 0.2558; 0.2333 0.0048 0.7451; 0.2606 0.2323 0.9821; 0.2633 0.2392 0.5058; 0.2339 0.5094 0.7505; 0.2665 0.7428 0.9979; 0.2652 0.7448 0.5011; 0.5151 0.0081 0.0021; 0.5166 0.0062 0.5033; 0.5028 0.2373 0.2598; 0.4861 0.2420 0.7522; 0.5134 0.5111 0.9946; 0.5125 0.5126 0.4955; 0.4860 0.7478 0.2484; 0.4843 0.7418 0.7488; 0.7405 0.0082 0.2496; 0.7341 0.0076 0.7514; 0.7621 0.2459 0.0009; 0.7658 0.2423 0.5033; 0.7326 0.5139 0.2501; 0.7315 0.5086 0.7462; 0.7657 0.7376 0.9946; 0.7654 0.7437 0.4996", "O": "0.1462 0.1601 0.1329; 0.1150 0.1493 0.3778; 0.1320 0.1425 0.6243; 0.1227 0.1510 0.8669; 0.0530 0.4119 0.1813; 0.1741 0.4046 0.4506; 0.0631 0.4131 0.6913; 0.1895 0.4145 0.9504; 0.1281 0.6583 0.1204; 0.1156 0.6454 0.3786; 0.1354 0.6429 0.6249; 0.1151 0.6387 0.8717; 0.0735 0.9142 0.2089; 0.1897 0.9184 0.4402; 0.0657 0.9073 0.6788; 0.1919 0.9033 0.9176; 0.3871 0.1409 0.1261; 0.3714 0.1122 0.3768; 0.3864 0.1088 0.6254; 0.3676 0.0993 0.8731; 0.4131 0.3566 0.4039; 0.3142 0.3376 0.6845; 0.4275 0.3432 0.9275; 0.3911 0.6196 0.1191; 0.3726 0.6219 0.3801; 0.3822 0.6041 0.6260; 0.3657 0.6078 0.8729; 0.3240 0.8578 0.1699; 0.4325 0.8493 0.4248; 0.3209 0.8409 0.6760; 0.4394 0.8405 0.9266; 0.6375 0.1430 0.1287; 0.6203 0.1410 0.3816; 0.6359 0.1435 0.6295; 0.6103 0.1433 0.8797; 0.5438 0.4103 0.1734; 0.6703 0.4023 0.4206; 0.5637 0.4063 0.6708; 0.6767 0.4080 0.9235; 0.6351 0.6431 0.1243; 0.6155 0.6456 0.3741; 0.6316 0.6425 0.6219; 0.6165 0.6444 0.8718; 0.5706 0.9138 0.1802; 0.6838 0.9078 0.4264; 0.5676 0.9080 0.6775; 0.6834 0.9116 0.9309; 0.8770 0.1218 0.1362; 0.8654 0.1070 0.3807; 0.8849 0.1069 0.6264; 0.8549 0.1167 0.8713; 0.8050 0.3485 0.1791; 0.9256 0.3453 0.4308; 0.8155 0.3430 0.6773; 0.9338 0.3391 0.9336; 0.8814 0.6096 0.1234; 0.8637 0.6076 0.3730; 0.8813 0.6060 0.6232; 0.8626 0.5947 0.8724; 0.8272 0.8504 0.1672; 0.9330 0.8397 0.4317; 0.8147 0.8411 0.6764; 0.9257 0.8222 0.9163"}}, "run_times": ["one phase's search with PET-MAD, and its r²SCAN+rVV10 relaxations in our DFT code, 20 runs (95 atoms): 277 to 2,033 s each on 8 vCPUs (AMD EPYC, AMD EPYC 9755, Intel Xeon).", "tighter r²SCAN+rVV10 relaxations of the phases in our DFT code, 12 runs (95 atoms): 53 to 86 s each on 8 vCPUs (AMD EPYC 9755).", "r²SCAN+rVV10 single points in our DFT code, with a search for lower electronic states and Bader charges (95 atoms): 1,561 s on 8 vCPUs (AMD EPYC 9755).", "the phases, bands and saddle relaxed again in r²SCAN, in our DFT code, with steps from PET-MAD (95 atoms): 2,049 s on 8 vCPUs (AMD EPYC 9755).", "tighter r²SCAN relaxations of the phases in our DFT code (95 atoms): 299 s on 8 vCPUs (AMD EPYC 9755).", "r²SCAN single points in our DFT code, with a search for lower electronic states (95 atoms): 613 s on 8 vCPUs (AMD EPYC 9755).", "the phases, bands and saddle relaxed again in PBEsol, in our DFT code, with steps from PET-MAD (95 atoms): 1,252 s on 8 vCPUs (AMD EPYC 9755).", "tighter PBEsol relaxations of the phases in our DFT code (95 atoms): 186 s on 8 vCPUs (AMD EPYC 9755).", "PBEsol single points in our DFT code, with a search for lower electronic states (95 atoms): 388 s on 8 vCPUs (AMD EPYC 9755).", "the phases, bands and saddle relaxed again in LDA, in our DFT code, with steps from PET-MAD (95 atoms): 1,973 s on 8 vCPUs (AMD EPYC 9755).", "tighter LDA relaxations of the phases in our DFT code (95 atoms): 191 s on 8 vCPUs (AMD EPYC 9755).", "LDA single points in our DFT code, with a search for lower electronic states (95 atoms): 345 s on 8 vCPUs (AMD EPYC 9755).", "HSE06 single points in our DFT code, with a search for lower electronic states (95 atoms): 58 s on one H100.", "r²SCAN+rVV10 single points in our DFT code, with a search for lower electronic states, 2 runs (95 atoms): 210 to 264 s each on 8 vCPUs (AMD EPYC 9755)."]}